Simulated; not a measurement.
{"formula": "Na3InCr2Se6", "space_group": "C2/m", "property": "magnetic ground state among collinear orders", "method": {"name": "r²SCAN", "program": "dft", "known_error": "On insulators without a U in our tests, it told rightly whether a magnet has a net moment or is an antiferromagnet in 124 of 135, missed measured ordered moments by 0.4 μB on average, and gave an order to 9 of 22 that really have none. Its competing phases and elements may have used any of our builds. Put on one zero, their energies agreed within 0.13 meV per atom in nine of ten, but about one magnetic run in fifty ended in another state."}, "notes": ["The moments are spins alone, and a site's is that within a sphere whose radius is about 0.4 of its atom's shortest bond.", "A label such as Se1 counts that element's sites, in the structure's order."], "caution": "Some of these results are doubtful; see the notes after them.", "structure": {"cell": {"a": 6.655, "b": 11.53, "c": 7.195, "beta": 108.09}, "sites": [["Na", "2a", 0, 0, 0], ["Na", "4g", 0, 0.3378, 0], ["In", "2d", 0, 0.5, 0.5], ["Cr", "4h", 0, 0.1671, 0.5], ["Se", "4i", 0.2178, 0, 0.7087], ["Se", "8j", 0.2458, 0.324, 0.7084]], "relaxed_in": "r²SCAN", "starting_structure": "a calculated one from the Alexandria database"}, "values": {"magnetic_order": "ferromagnetic", "kind_of_order_is_decided_in_this_method": false, "net_moment_μB_per_formula_unit": 6.0, "magnetisation_T": 0.27, "site_moments_μB": {"In": 0.03, "Cr": 2.98, "Se1": -0.07, "Se2": -0.07}, "list_of_orders": [{"order": "parallel spins", "energy_meV_per_magnetic_atom": 0}, {"order": "spins opposed in none of the Cr–Cr pairs at 3.84 Å, none at 3.85 Å and all at 7.19 Å", "energy_meV_per_magnetic_atom": 0.2}, {"order": "spins opposed in none of the Cr–Cr pairs at 3.84 Å, all at 3.85 Å and none at 7.19 Å", "energy_meV_per_magnetic_atom": 3.8}, {"order": "spins opposed in none of the Cr–Cr pairs at 3.84 Å, all at 3.85 Å and all at 7.19 Å", "energy_meV_per_magnetic_atom": 5.1}, {"order": "spins opposed in all of the Cr–Cr pairs at 3.84 Å, none at 3.85 Å and half at 7.19 Å", "energy_meV_per_magnetic_atom": 24}]}, "ground_state": {"method": "r²SCAN", "program": "dft", "energy_above_hull_meV_per_atom": 13}, "notes_on_the_results": {"notes": ["By their coarse meshes of k-points, the list's energies can be several meV off.", "The magnetic order is undecided, since the lowest states are too close to rank with confidence. One of them has opposed spins and no net moment, and the values are for another.", "This is the lowest state found from 14 collinear starts. The list's distances and energies, per Cr, are from rougher runs with fewer k-points, on the structure relaxed from parallel spins. With the full k-points, and relaxed only where that promised a gain, the best other state lies 0.3 meV per Cr higher. The gap depends on the order: in r²SCAN and on the same k-points, another state, with opposed spins and no net moment, has a gap that is 0.16 eV wider. The list leaves out further states, from +5.4 up.", "Without a U, the gap in r²SCAN of a compound with moments on an open d shell can be several times too narrow."]}}